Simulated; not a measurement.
{"formula": "ZnSbF5", "space_group": "C2/c", "property": "Bader charges", "method": {"name": "r²SCAN, with Bader's analysis of the density", "program": "our DFT code", "known_error": "In our tests on over 100 crystals, our DFT code's and VASP's mean charges of an element differed by 0.01 e in the median, and by about 0.3 e at most, in perchlorates, where our DFT code's match a calculation with all the electrons."}, "notes": ["A Bader charge is not an oxidation state: in a salt it's usually smaller, and in an alloy it also counts how the atoms share the space.", "Our own script averages the atoms' charges, and gives any maximum of the density on a bond between two like atoms of a non-metal or metalloid to those atoms.", "The values leave out spin–orbit coupling.", "The remaining notes are on the crystal's structure and ground state.", "The gap of a halide in r²SCAN is typically 25 to 35% too narrow, by our tests."], "caution": "The crystal's structure or ground state is in some doubt; see the notes after the results.", "structure": {"cell": {"a": 8.247, "b": 6.887, "c": 7.644, "beta": 109.52}, "sites": [["Zn", "4a", 0, 0, 0], ["Sb", "4e", 0, 0.4947, 0.25], ["F", "4e", 0, 0.0602, 0.25], ["F", "8f", 0.051, 0.3044, 0.5881], ["F", "8f", 0.2511, 0.0619, 0.0832]], "relaxed_in": "r²SCAN", "starting_structure": "a calculated one from the Alexandria database"}, "values": {"mean_charges_e": {"Zn": 1.55, "Sb": 2.27, "F": -0.76}, "mean_basin_volumes_Å3": {"Zn": 8.8, "Sb": 18.4, "F": 15.0}}, "ground_state": {"method": "r²SCAN", "program": "our DFT code", "energy_above_hull_meV_per_atom": 64, "magnetic_order": "none"}, "notes_on_the_results": {"notes": ["The remaining notes are on the crystal's structure and ground state.", "Another structure of this formula, one from the Materials Project in space group P2_1/c, lies 28 meV per atom below the crystal."]}, "run_times": {"this_property": ["Our DFT code, r²SCAN single point with Bader charges (14 atoms, 192 k-points): 20 s on 4 vCPUs (AMD EPYC)."]}}